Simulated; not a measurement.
{"formula": "ScMg2Au8", "space_group": "C2/m", "property": "Mössbauer parameters", "of": {"nucleus": "197Au"}, "method": {"name": "r²SCAN", "program": "our DFT code", "known_error": "Those of linear gold(I) were 11 to 38% too small, and those of square-planar gold(III) up to 1.9 mm/s off, most of all where the measured one is near zero."}, "notes": ["Spin–orbit coupling is left out, which can move the gradients at and beside Au. In our tests it moved some heavy elements' by next to nothing, and Bi's in Bi₂Se₃ by over half.", "Where the asymmetry is near 1, the signs and Vzz's axis say little."], "caution": "Some of these results are doubtful; see the notes after them.", "values": {"sites": {"Au1": {"isomer_shift_mm_per_s": null, "quadrupole_splitting_mm_per_s": 1.04, "Vzz_1e21_V_per_m2": 9.23, "asymmetry": 0.6, "Vzz_axis": "at 51° to its shortest bond (to Mg)"}, "Au2": {"isomer_shift_mm_per_s": null, "quadrupole_splitting_mm_per_s": -0.31, "Vzz_1e21_V_per_m2": -2.56, "asymmetry": 0.95, "Vzz_axis": "along its bonds to Au and Mg"}, "Au3": {"isomer_shift_mm_per_s": null, "quadrupole_splitting_mm_per_s": 1.58, "Vzz_1e21_V_per_m2": 13.3, "asymmetry": 0.86, "Vzz_axis": "at 49° to its shortest bond (to Mg)"}, "Au4": {"isomer_shift_mm_per_s": null, "quadrupole_splitting_mm_per_s": -0.68, "Vzz_1e21_V_per_m2": -6.36, "asymmetry": 0.28, "Vzz_axis": "at 41° to its shortest bond (to Mg)"}}}, "structure": {"cell": {"a": 14.788, "b": 4.11, "c": 6.642, "beta": 106.96}, "sites": [["Sc", "2a", 0, 0, 0], ["Mg", "4i", 0.2785, 0, 0.3457], ["Au", "4i", 0.1018, 0, 0.4525], ["Au", "4i", 0.1786, 0, 0.9082], ["Au", "4i", 0.3587, 0, 0.8079], ["Au", "4i", 0.4588, 0, 0.2719]], "relaxed_in": "r²SCAN", "starting_structure": "a calculated one from the Alexandria database"}, "ground_state": {"method": "r²SCAN", "program": "our DFT code", "energy_above_hull_meV_per_atom": 25, "magnetic_order": "none"}, "repeats": [{"of": "a Mössbauer calculation", "report": ["Where the record gives no value, any figure that this repeat has for it isn't a value either.", "Mössbauer parameters of ¹⁹⁷Au, by VASP in r²SCAN, for the crystal at rest and without moments. Every atom is held where it was in our DFT code's calculation of the quadrupole splitting.", "Au1: quadrupole splitting +1.06 mm/s, from Vzz = +9.42 at 51° to its shortest bond (to Mg) and η = 0.60.", "Au2: quadrupole splitting −0.28 mm/s, from Vzz = −2.43 along its bonds to Au and Mg and η = 0.69 (a coarser mesh of k-points changes it by 0.02 mm/s).", "Au3: quadrupole splitting +1.57 mm/s, from Vzz = +13.4 at 49° to its shortest bond (to Mg) and η = 0.80.", "Au4: quadrupole splitting −0.68 mm/s, from Vzz = −6.33 at 38° to its shortest bond (to Mg) and η = 0.31.", "The isomer shift isn't repeated, since VASP gives no density at a nucleus.", "Vzz is in 10²¹ V/m², and the splitting is for Q = +547 mb.", "Spin–orbit coupling is left out, which can move the gradients at and beside Au.", "The number of sites follows from the structure, which the repeat holds, so it isn't checked.", "In our repeats of about 150 crystals, VASP's gradients of over 10²¹ V/m² at Os to Hg differed in size from those of our DFT code by a median 19%, and were the larger four times in five."]}], "notes_on_the_results": {"notes": ["The parameters are for atoms at rest. Velocities are for the γ ray of 77.3 keV. The splitting has the sign of eQVzz, for the ground level's tabulated quadrupole moment Q of +547 mb (Stone, IAEA, INDC(NDS)-0833, 2021). A site's number counts its element's sites in the structure's order.", "At Au1 the isomer shift comes out as +2.00 mm/s.", "At Au2 the isomer shift comes out as +1.68 mm/s.", "At Au2, a coarser mesh of k-points changes the quadrupole splitting by 0.02 mm/s.", "At Au3 the isomer shift comes out as +2.33 mm/s.", "At Au4 the isomer shift comes out as +1.84 mm/s.", "By Löwdin's projections in our DFT code, Au1's d orbitals hold 9.77 electrons, and dxy + dx²−y² − (dxz + dyz)/2 − dz² is −0.01, with z along the axis of Vzz; Au3's d orbitals hold 9.74 electrons, and dxy + dx²−y² − (dxz + dyz)/2 − dz² is −0.01, with z along the axis of Vzz; Au4's d orbitals hold 9.73 electrons, and dxy + dx²−y² − (dxz + dyz)/2 − dz² is −0.02, with z along the axis of Vzz. These counts move charge from anions to cations, so they compare only between sites with like neighbours, and to about 0.03 electron. A positive imbalance makes Vzz more positive, but uneven p orbitals, which aren't counted, often outweigh it.", "The isomer shift is against a source in Pt, from the density at the nucleus by a straight line that is fitted to the measured shifts of 12 sites. It misses those by nearly a fifth of their range, so the shift isn't given as a value."]}, "run_times": {"this_property": ["Our DFT code, r²SCAN single point with electric field gradients (11 atoms, 1,024 k-points): 70 s on 16 vCPUs (Intel Xeon).", "Our DFT code, r²SCAN single point with electric field gradients on a coarser k-mesh as a check (11 atoms, 450 k-points): 30 s on 4 vCPUs (Intel Xeon).", "Our DFT code, r²SCAN single point (11 atoms, 450 k-points): 14 s on 16 vCPUs (AMD EPYC).", "Together these used 24 vCPU-minutes."]}}